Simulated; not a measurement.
{"formula": "CuGeO3", "space_group": "Pmma", "property": "altermagnetism and spin splitting", "method": {"name": "r²SCAN+rVV10", "program": "our DFT code", "known_error": "Its classing of a given order agreed with a second analysis for all 137 antiferromagnets in our tests, so it is as sure as the calculated order and structure."}, "notes": ["The remaining notes are on the crystal's structure and ground state.", "Without a U, the gap in r²SCAN+rVV10 of a compound with moments on an open d shell can be several times too narrow.", "r²SCAN+rVV10 can choose the wrong magnetic order, or give one to a crystal that really has none."], "structure": {"cell": {"a": 8.23, "b": 2.947, "c": 4.819}, "sites": [["Cu", "2a", 0, 0, 0], ["Ge", "2f", 0.25, 0.5, 0.4337], ["O", "2e", 0.25, 0, 0.6403], ["O", "4j", 0.0776, 0.5, 0.2222]], "relaxed_in": "r²SCAN+rVV10", "starting_structure": "a measured one from the Crystallography Open Database"}, "values": {"is_altermagnet": false, "largest_spin_moment_within_a_sphere_μB": 0.69, "best_other_order_less_best_altermagnet_meV_per_magnetic_atom": -22}, "ground_state": {"method": "r²SCAN+rVV10", "program": "our DFT code", "energy_above_hull_meV_per_atom": 61, "magnetic_order": "antiferromagnetic"}, "notes_on_the_results": {"notes": ["In the calculated order, spins are opposed in all of the Cu–Cu pairs at 2.95 Å and in all at 4.11 Å. The real crystal's pattern can be another.", "It isn't an altermagnet, since a translation takes one spin's atoms to the other's, which makes the two spins' bands the same at every k-point. Of the orders that were searched, the best altermagnet lies 22 meV per Cu higher. That compares the best order of each sort on the structure and k-points of the search's rougher runs, and so leaves out what each gains by relaxing.", "The remaining notes are on the crystal's structure and ground state.", "An estimate puts this formula's other structure higher. It rests on a stored DFT result in VASP's r²SCAN+rVV10, shifted by a fit to the scale of our DFT code's r²SCAN+rVV10. Only the shift depends on a structure that a learned potential relaxed."]}}